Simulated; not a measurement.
{"formula": "AgV4Se8", "space_group": "C2/m", "property": "relaxed structure and formation energy", "method": {"name": "r²SCAN", "program": "dft", "known_error": "On magnetic metals in our tests, it missed measured formation enthalpies by 0.08 eV per atom and volumes by 2% on average. Its competing phases and elements may have used any of our builds. Put on one zero, their energies agreed within 0.13 meV per atom in nine of ten, but about one magnetic run in fifty ended in another state."}, "notes": ["A learned potential took the relaxation's first steps, and DFT finished it. No distortion of lower symmetry was looked for, except any that an order of spins or orbitals brings, so the crystal may be unstable against one.", "The hull is built from a list of measured and predicted phases of these elements, in the same method. Most of those were relaxed by a learned potential and then loosely by DFT, which in a few left the potential's cell as it was.", "In our tests the cohesive energies of 22 transition metals missed by 0.4 eV per atom on average, and a compound carries its elements' errors in proportion.", "The states at the Fermi level are averaged over about 0.1 eV.", "A label such as V1 counts that element's sites, in the structure's order.", "Through its 6 Se, Ag shares faces with 2 V, and corners with 12 V. Through its 6 Se, V1 shares edges with 6 V, and corners with 4 Ag. Through its 6 Se, V2 shares a face with 1 Ag, edges with 6 V, and corners with 2 Ag.", "The formation energy is relative to fcc Ag, bcc V and trigonal Se.", "Our list of phases has no other structure of this formula, so none was compared.", "Without a U, r²SCAN can turn an insulating sulfide or selenide with moments into a metal, as r²SCAN did GaV₄S₈ in our tests, though most such metals had no gap in HSE06 either.", "r²SCAN can give a metal moments that are too large, or that the real one lacks, and can choose the wrong order."], "caution": "Some of these results are doubtful; see the notes after them.", "values": {"formation_energy_eV_per_atom": -0.798, "energy_above_hull_meV_per_atom": 5, "cohesive_energy_eV_per_atom": 4.01, "band_gap_eV": 0.0, "states_at_fermi_level_per_eV_per_atom": 0.27, "unenhanced_sommerfeld_coefficient_mJ_per_K2_per_mol_of_atoms": 0.63, "density_g_per_cm3": 5.6, "volume_Å3_per_atom": 21.52, "magnetic_order": "antiferromagnetic", "kind_of_order_is_decided_in_this_method": false, "net_moment_μB_per_formula_unit": 0.0, "dimensions_of_bonding": 3, "is_polar": false, "nearest_neighbours_Å": {"V–Se": 2.44, "Ag–Se": 2.71}, "neighbours": {"Ag": "6 Se (2 at 2.71 and 4 at 2.80 Å) and 2 V at 3.16 Å [AgSe₆ octahedron, angles 81 to 99°]", "V1": "6 Se (2 at 2.45, 2 at 2.51 and 2 at 2.59 Å) and 3 V (1 at 3.10 and 2 at 3.20 Å) [VSe₆ octahedron, angles 78 to 102°]", "V2": "6 Se at 2.44 to 2.65 Å, 1 Ag at 3.16 Å and 2 V at 3.20 Å [VSe₆ octahedron, angles 81 to 99°]", "Se1": "3 V (1 at 2.56 and 2 at 2.59 Å) and 1 Ag at 2.71 Å", "Se2": "3 V (2 at 2.45 and 1 at 2.49 Å)", "Se3": "3 V (1 at 2.44, 1 at 2.51 and 1 at 2.65 Å) and 1 Ag at 2.80 Å"}, "lowest_mixture_of_other_formulas": [{"formula": "V5Se8", "space_group": "C2/m", "share_of_atoms": 0.8, "formation_energy_eV_per_atom": -0.98, "structure_is_from": "the Materials Project"}, {"formula": "AgSe2", "space_group": "Pnnm", "share_of_atoms": 0.169, "formation_energy_eV_per_atom": -0.088, "structure_is_by_analogy": true}, {"formula": "Ag2Se", "space_group": "P2_12_12_1", "share_of_atoms": 0.031, "formation_energy_eV_per_atom": -0.132, "structure_is_from": "the Materials Project"}], "energy_above_that_mixture_meV_per_atom": 5}, "structure": {"cell": {"a": 12.192, "b": 7.121, "c": 8.693, "beta": 132.16}, "sites": [["Ag", "2a", 0, 0, 0], ["V", "4h", 0, 0.2826, 0.5], ["V", "4i", 0.2642, 0, 0.4866], ["Se", "4i", 0.0102, 0, 0.6975], ["Se", "4i", 0.4606, 0, 0.2479], ["Se", "8j", 0.2253, 0.2594, 0.2713]], "relaxed_in": "r²SCAN", "before_relaxation": {"source": "a calculated one from the Alexandria database", "space_group": "C2/m", "cell": {"a": 12.158, "b": 7.047, "c": 8.796, "beta": 131.12}, "sites": [["Ag", "2a", 0, 0, 0], ["V", "4h", 0, 0.2827, 0.5], ["V", "4i", 0.2651, 0, 0.4847], ["Se", "4i", 0.008, 0, 0.6957], ["Se", "4i", 0.4647, 0, 0.2514], ["Se", "8j", 0.2275, 0.2617, 0.2734]]}}, "notes_on_the_results": {"notes": ["The magnetic order is undecided, since the lowest states are too close to rank with confidence."]}, "run_times": {"relaxation_and_ground_state": ["The learned potential PET-OMat, first guess at the structure, which DFT may not use (13 atoms): 6 s on 4 vCPUs (AMD EPYC).", "r²SCAN single point, 8 runs (spin-polarised): from 10 s (13 atoms, 32 k-points) to 10 min (26 atoms, 90 k-points, light settings) on 4 vCPUs, summing to 27 min.", "r²SCAN single point, 13 runs: from 15 s (13 atoms, 180 k-points, light settings) to 80 s (26 atoms, 90 k-points, spin-polarised, light settings) on 16 vCPUs (AMD EPYC), summing to 8.9 min.", "r²SCAN single point, 5 runs (spin-polarised): from 4 s to 5 s (both of those: 26 atoms, 90 k-points, light settings) on one H100 GPU, summing to 20 s.", "r²SCAN relaxation (13 atoms, 144 k-points, spin-polarised, 7 steps): 29 s on 16 vCPUs (AMD EPYC).", "r²SCAN single point, 2 runs (13 atoms, 180 k-points, spin-polarised, light settings): 1.7 to 9.8 min each on 16 vCPUs.", "r²SCAN single point (26 atoms, 96 k-points, spin-polarised, light settings): 4.2 min on one H100 GPU.", "r²SCAN single point with band energies (26 atoms, 180 k-points, bands at 112 k-points, spin-polarised): 2.5 min on 16 vCPUs (Intel Xeon).", "Together these used 8.0 vCPU-hours and 4.5 min of an H100."]}}